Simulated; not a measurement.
{"fragment": "RuCp2", "formula": "RuC10H10", "covered_by": "O*, 8 in the cell, or 5.0 a nm²", "abbreviations": {"Cp": "cyclopentadienyl, C5H5"}, "face": "Ru(0001)", "about": "Part of a network of reactions for the thermal atomic layer deposition of Ru on itself. The slab was cut from the crystal at rev-vdW-DF2's lattice (a = 2.711, c = 4.276 Å), and is 6.4 Å thick, with its lowest 50% of atoms held. In rev-vdW-DF2's tests of this slab with Cl, CO and an adatom, a finer k-mesh than the energies' moved an energy of adsorption by up to 0.01 eV (0.5%), a wider cell (where the site was the same) by 0.01 eV (0.6%), and more held layers by 0.07 eV (3.3%), where the percentages are of those energies' mean size.", "method": "Plane-wave PAW DFT in our DFT code. rev-vdW-DF2 made the structures and vibrations, from starts that learned potentials proposed, and r²SCAN+rVV10, optB88-vdW and RPBE are single points on those structures. optB88-vdW is close kin to rev-vdW-DF2, so their agreement shows little. RPBE has no dispersion, so it binds large fragments too weakly, to the slab and to each other. A star marks what is adsorbed. Energies are electronic, with no zero-point energy unless they say so. PET-MAD ran with D3 dispersion. The slab is Ru100, with its lowest 50 atoms held, in a cell of 1.59 nm² by 27.5 Å, with a dipole correction. Its k-mesh is 2×2 shifted for structures and 3×3 shifted for energies, which are extrapolated from a Gaussian smearing of 0.2 eV. Each energy had a search for lower electronic states. rev-vdW-DF2's also tested for a magnet, and the other methods have spin only where it found one. In a bond or a structure the slab's atoms are marked (s) and the layer's (l), and z is from the slab's highest atom under the layer alone. Atoms count as bonded within 1.22 times the sum of their covalent radii plus 0.1 Å, and hollows of different stacking aren't told apart. Wavenumbers are with the slab held still, so by the reduced mass the stretch of a bond to one of its atoms is too low, by up to about half where that atom is much the lighter. The layer is held still too, so the stretch of a heavy atom's bond to one of its light atoms can be several times too low. The layer's copies are spectators, and whatever the equation names is added to them. Every structure has that same count, which stay whole on the slab but are arranged anew, and its energy is taken against the layer alone, as its own search arranged it, which needn't be the lowest way. What is added can squeeze the spectators into the rest of a small cell, which can cost more than on a wide face at this coverage. Only a metal atom that is added, bare or in a complex, may bond to spectators, and not if one of its ligands is their like. Any other bond to one counts as another species, and so as another step. Whether such a layer would form, or last at a process's temperature, isn't tested here.", "the_layer_alone_in_rev-vdW-DF2": {"copies_by_their_bonds": {"O to 3 Ru": 8}}, "known_errors": ["Against 9 binding energies of H, O and small molecules on Ru, Rh and Ir, derived from measurements, the mean absolute error was 0.33 eV (29% of the mean size) in rev-vdW-DF2, 0.49 (43%) in r²SCAN+rVV10, 0.33 (29%) in optB88-vdW and 0.29 (25%) in RPBE. In rev-vdW-DF2, all of them were too strong. RPBE's error is mostly that of NH₃ and two alkanes, which it binds too weakly or not at all. In rev-vdW-DF2, 7 differences between them of over 0.2 eV (0.61 on average) were 25% off, and 100% had the right sign. So rev-vdW-DF2 missed our pass mark (0.2 eV and 25%, with differences under 50% off and 85% right in sign). Trends between faces are barely tested. No measured case had a halogen, a precursor or a large ligand, or was on Mo or a compound.", "In all 26 whole reactions that were checked against tabulated enthalpies (of metal halides, carbonyls and RuO₄), all four methods put the way from the gaseous precursor to the film too far uphill, by a mean 1.6 to 1.9 eV a molecule (47% to 57% of the mean size). Their spread doesn't show this error, and how it's shared among the steps is unknown.", "That check is of clean faces. Among spectators only two values were checked, water's binding among O on Ru and CO's barrier to burning among O on Rh (with 0.44 of a layer, against the measured 0.5), and the mean absolute error was 0.18 eV (20% of the mean size) in rev-vdW-DF2, 0.33 (37%) in r²SCAN+rVV10, 0.18 (21%) in optB88-vdW and 0.27 (30%) in RPBE. These are too few for a pass.", "A lower arrangement may exist. A fragment that is no step's reactant has seldom had such a start.", "Of 161 random states and tops on covered faces, a search twice as long from another seed found one lower by over 0.1 eV for 29 (18%), by 1.12 eV at most, and only a higher one for 25. It found one for 1 of the 2 that had none.", "In 14 random cases with no spin in the narrower cells, VASP's r²SCAN+rVV10 gave the saddles' heights over their two ends within 0.008 eV of this program's on average (1.0% of their mean size), and 0.04 eV at worst."], "search": "The learned potential PET-MAD relaxed 56 starts, and then 32 changes to the lowest. The starts brought the free molecule down onto the layer or into a hole in it, or took its poses from the clean face, so a lower form may lie behind a barrier. Another learned potential relaxed the lowest again. DFT relaxed 5 of the proposed structures.", "reaction": "RuCp2(g) → RuCp2*", "its_energy_eV": {"covered": {"rev-vdW-DF2": -1.01, "r²SCAN+rVV10": -1.28, "optB88-vdW": -1.09, "RPBE": 0.44, "range": "1.72 eV, 180% of their mean size (0.27 eV without RPBE)", "signs": "differ, but only by RPBE's"}, "clean": {"rev-vdW-DF2": -1.12, "r²SCAN+rVV10": -1.43, "optB88-vdW": -1.06, "RPBE": 0.53}}, "rise_from_the_clean_face_eV": {"rev-vdW-DF2": 0.11, "r²SCAN+rVV10": 0.15, "optB88-vdW": -0.03, "RPBE": -0.09, "range": "0.24 eV, of values near zero (0.18 eV without RPBE)", "signs": "differ, but only by RPBE's"}, "in_rev-vdW-DF2": {"bonded": "C to 1 Ru", "bonded_on_the_clean_face": "C to 1 Ru (×3)", "bonds_to_the_slab_Å": {"C6–Ru(s)": [2.52]}, "own_bonds_Å": {"Ru1–C2": 2.19, "Ru1–C4": 2.19, "C2–C4": 1.43, "Ru1–C6": 2.2, "C4–C6": 1.45, "Ru1–C8": 2.2, "C6–C8": 1.47, "Ru1–C10": 2.19, "C2–C10": 1.43, "C8–C10": 1.44, "Ru1–C12": 2.17, "Ru1–C14": 2.18, "C12–C14": 1.44, "Ru1–C16": 2.19, "C14–C16": 1.43, "Ru1–C18": 2.19, "C16–C18": 1.43, "Ru1–C20": 2.18, "C12–C20": 1.44, "C18–C20": 1.43}, "bader_charge_e": 0.24, "bader_charges_e": {"Ru1": 0.64, "C2": -0.08, "C4": -0.11, "C6": -0.22, "C8": -0.21, "C10": -0.11, "C12": -0.1, "C14": -0.1, "C16": -0.1, "C18": -0.1, "C20": -0.1}, "work_function_eV": {"the_layer_alone": 5.69, "with_it": 4.47}, "wavenumbers_cm-1": "23 29 42 52 58 60 80 146 150 330 376 385 394 440 450 531 555 580 581 743 757 793 797 807 815 817 819 820 839 862 876 884 890 953 976 990 991 1026 1038 1042 1046 1061 1099 1222 1241 1286 1309 1344 1345 1371 1373 1399 1399 3073 3087 3135 3137 3138 3142 3148 3150 3158 3159", "to_the_nearest_spectators_Å": ["H7–O(l) 2.35", "H9–O(l) 2.36", "H5–O(l) 2.62"], "structure_Å": "Ru1 0.00 0.00 4.45; C2 -1.60 0.84 3.20; H3 -2.50 1.34 3.55; C4 -0.36 1.48 2.88; H5 -0.15 2.54 2.96; C6 0.55 0.47 2.37; H7 1.62 0.60 2.25; C8 -0.16 -0.81 2.41; H9 0.31 -1.79 2.29; C10 -1.48 -0.56 2.93; H11 -2.26 -1.31 3.06; C12 -0.46 0.27 6.55; H13 -1.38 0.72 6.91; C14 -0.26 -1.13 6.29; H15 -1.00 -1.92 6.42; C16 1.08 -1.31 5.83; H17 1.54 -2.25 5.54; C18 1.72 -0.02 5.81; H19 2.74 0.18 5.49; C20 0.76 0.95 6.25; H21 0.94 2.02 6.35; Ru(s) 0.61 1.04 -0.08; O(l) 3.43 -0.44 1.16; O(l) 2.01 -2.95 1.14; O(l) 0.78 4.22 1.17"}, "run_times": ["a search for a fragment's layers with the learned potential PET-MAD (137 atoms): 3,325 s on 16 vCPUs (AMD EPYC).", "anneals by molecular dynamics, and relaxations with a learned potential, and not DFT (108 atoms): 91 s on one shared H100.", "relaxations with a learned potential, and not DFT, 2 runs (108 to 129 atoms): 1 to 2 s each on one shared H100.", "rev-vdW-DF2 relaxation of a slab in our DFT code, 9 runs (108 to 129 atoms): 76 to 1,283 s each on 16 vCPUs (AMD EPYC).", "rev-vdW-DF2 single point on a slab in our DFT code, with a search for lower electronic states, 3 runs (108 atoms): 48 to 780 s each on 16 vCPUs (AMD EPYC).", "a search for a fragment's poses with the learned potential PET-MAD (121 atoms): 428 s on 16 vCPUs (AMD EPYC).", "a search for a fragment's poses among spectators with the learned potential PET-MAD, 2 runs (129 atoms): 305 to 437 s each on 16 vCPUs (AMD EPYC, Intel Xeon).", "r²SCAN+rVV10 single point on a slab in our DFT code, with a search for lower electronic states, 2 runs (108 to 129 atoms): 284 to 474 s each on 16 vCPUs (AMD EPYC).", "optB88-vdW single point on a slab in our DFT code, with a search for lower electronic states, 2 runs (108 to 129 atoms): 93 to 122 s each on 16 vCPUs (AMD EPYC).", "RPBE single point on a slab in our DFT code, with a search for lower electronic states, 2 runs (108 to 129 atoms): 75 to 132 s each on 16 vCPUs (AMD EPYC).", "a run of our DFT code that needed more memory (129 atoms): 834 s on 16 vCPUs (AMD EPYC).", "rev-vdW-DF2 single point on a slab in our DFT code, with a search for lower electronic states (129 atoms): 494 s on 32 vCPUs (AMD EPYC).", "rev-vdW-DF2 force constants of an adsorbate by finite differences in our DFT code, 4 runs (129 atoms): 1,075 to 1,463 s each on 16 vCPUs (AMD EPYC)."]}